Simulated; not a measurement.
{"formula": "La6IrSe3S2", "space_group": "C2/m", "property": "plasma frequency and Fermi velocity", "method": {"name": "r²SCAN+rVV10", "program": "The DFT code and BoltzTraP2 26.3.1", "known_error": "In our tests on 28 metals, its plasma frequencies missed the measured ones by 13% in the median and were mostly too high, most of all in the magnets Fe and FeSn, at 1.7 and 2.6 times the measured."}, "notes": ["BoltzTraP2 interpolated the bands from 3692 irreducible k-points. The sums over the Fermi surface are at 300 K, without spin–orbit coupling. The plasma frequency is Drude's, unscreened. All electrons are taken to have one mean free path λ, which isn't calculated. Correlations that make electrons heavier are left out."], "structure": {"cell": {"a": 18.658, "b": 4.194, "c": 8.556, "beta": 103.75}, "sites": [["La", "4i", 0.1634, 0, 0.0895], ["La", "4i", 0.1694, 0, 0.5746], ["La", "4i", 0.498, 0, 0.7692], ["Ir", "2a", 0, 0, 0], ["Se", "2c", 0, 0, 0.5], ["Se", "4i", 0.3315, 0, 0.1689], ["S", "4i", 0.3323, 0, 0.6655]], "relaxed_in": "r²SCAN+rVV10", "starting_structure": "a calculated one from the Alexandria database"}, "values": {"plasma_frequency_eV": 2.31, "rms_fermi_velocity_1e5_m_per_s": 3.29, "resistivity_times_mean_free_path_1e-16_ohm_m2": 33.3, "lowest_plasma_frequency_eV": 1.95, "highest_plasma_frequency_eV": 2.8, "resistivity_times_mean_free_path_along_best_axis_1e-16_ohm_m2": 24.7, "resistivity_times_mean_free_path_along_worst_axis_1e-16_ohm_m2": 43.4}, "ground_state": {"method": "r²SCAN+rVV10", "program": "dft", "energy_above_hull_meV_per_atom": 7, "magnetic_order": "none"}, "notes_on_the_results": {"notes": ["The plasma frequency is 2.80 eV along b, 2.10 at 24° from c and 1.95 at 11° from [101], with a root mean square of 2.31. On their own k-mesh, these sums have 0.51 states per eV and atom at the Fermi level.", "The resistivity times λ is 24.7 × 10⁻¹⁶ Ω m² along b, 37.6 at 9° from c and 43.4 at 9° from the normal to the bc plane, with a harmonic mean of 33.3."]}, "run_times": {"this_property": ["r²SCAN+rVV10 single point with band energies, 11 runs (12 atoms, 160 k-points): from 16 s (bands at 69 k-points) to 91 s (bands at 1,231 k-points) on 16 vCPUs (AMD EPYC), summing to 8.8 min.", "BoltzTraP2, band interpolation and Boltzmann transport, 4 runs (12 atoms): from 2 s (5 bands, 69 irreducible k-points) to 8 s (6 bands, 1,411 irreducible k-points) on 4 vCPUs (Intel Xeon), summing to 15 s.", "BoltzTraP2, band interpolation and Boltzmann transport (12 atoms, 6 bands, 3,692 irreducible k-points): 37 s on 32 vCPUs (AMD EPYC).", "Together these used 2.7 vCPU-hours."]}}